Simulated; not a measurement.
{"formula": "La2RuCu", "space_group": "Fm-3m", "property": "plasma frequency and Fermi velocity", "method": {"name": "r²SCAN", "program": "The DFT code and BoltzTraP2 26.3.1", "known_error": "In our tests on 28 metals, its plasma frequencies missed the measured ones by 13% in the median and were mostly too high, most of all in the magnets Fe and FeSn, at 1.7 and 2.6 times the measured."}, "notes": ["BoltzTraP2 interpolated the bands from 84 irreducible k-points. The sums over the Fermi surface are at 300 K, without spin–orbit coupling. The plasma frequency is Drude's, unscreened. All electrons are taken to have one mean free path λ, which isn't calculated. Correlations that make electrons heavier are left out."], "caution": "The crystal's structure or ground state is in some doubt; see the notes after the results.", "values": {"plasma_frequency_eV": 4.72, "rms_fermi_velocity_1e5_m_per_s": 5.57, "resistivity_times_mean_free_path_1e-16_ohm_m2": 12.6}, "structure": {"cell": {"a": 7.171}, "sites": [["La", "8c", 0.25, 0.25, 0.25], ["Ru", "4a", 0, 0, 0], ["Cu", "4b", 0.5, 0.5, 0.5]], "relaxed_in": "r²SCAN", "starting_structure": "a calculated one from the Materials Project"}, "ground_state": {"method": "r²SCAN", "program": "dft", "energy_above_hull_meV_per_atom": 103, "magnetic_order": "none"}, "notes_on_the_results": {"notes": ["On their own k-mesh, these sums have 0.63 states per eV and atom at the Fermi level.", "The remaining notes are on the crystal's structure and ground state.", "Another structure of this formula, one from OQMD in space group P2_1/m, lies 83 meV per atom below the crystal."]}, "run_times": {"this_property": ["r²SCAN single point with band energies, 3 runs (4 atoms, 8×8×8 k-mesh): from 11 s (bands at 35 k-points) to 14 s (bands at 320 k-points) on 4 vCPUs (Intel Xeon), summing to 39 s.", "BoltzTraP2, band interpolation and Boltzmann transport, 2 runs (4 atoms, 3 bands): 8 s (35 irreducible k-points) and 8 s (84 irreducible k-points) on 4 vCPUs (AMD EPYC).", "Together these used 3.7 vCPU-minutes."]}}